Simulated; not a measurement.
{"formula": "TlAgSeO4", "space_group": "I-4", "property": "band gap", "method": {"name": "HSE06, without phonons or spin–orbit coupling, but for the values that name the coupling", "program": "dft", "known_error": "In our tests on 80 compounds of Cu or Ag, HSE06 missed the measured gap by 0.35 eV on average, and was usually too narrow."}, "notes": ["HSE06's band edges were sought on its k-mesh, at points where the ground state's bands lie at or near their edges, and where its own levels pointed to a narrower gap. So a place that symmetry doesn't fix is usually taken from those bands, and is only rough.", "The change that spin–orbit coupling makes to the gap is from HSE06 made self-consistent with it.", "Coordinates of k are in the reciprocal axes of the conventional cell."], "caution": "The crystal's structure or ground state is in some doubt; see the notes after the results.", "structure": {"cell": {"a": 6.492, "c": 6.206}, "sites": [["Tl", "2a", 0, 0, 0], ["Ag", "2b", 0, 0, 0.5], ["Se", "2c", 0, 0.5, 0.25], ["O", "8g", 0.1201, 0.3263, 0.3996]], "relaxed_in": "r²SCAN", "starting_structure": "a calculated one from the Alexandria database"}, "values": {"band_gap_eV": 3.96, "gap_type": "indirect", "valence_top_at": "near k = (0.23, 0.56, 0)", "conduction_bottom_at": "near k = (0.04, 0.34, 0.38)", "least_direct_gap_eV": 4.32, "least_direct_gap_at": "near k = (0.25, 0.5, 0.25)", "band_gap_with_spin_orbit_eV": 3.82, "least_direct_gap_with_spin_orbit_eV": 4.05}, "ground_state": {"method": "r²SCAN", "program": "dft", "energy_above_hull_meV_per_atom": 44, "band_gap_eV": 2.99, "band_gap_with_spin_orbit_eV": 2.86, "magnetic_order": "none"}, "notes_on_the_results": {"notes": ["The remaining notes are on the crystal's structure and ground state.", "The crystal's relaxation moved far from the starting structure."]}, "run_times": {"this_property": ["HSE06 single point with band energies, 2 runs (7 atoms): 8 s (3×3×3 k-mesh, bands at 5 k-points) and 16 s (4×4×4 k-mesh, bands at 3 k-points) on 16 vCPUs (Intel Xeon).", "HSE06+SOC single point with band energies (7 atoms, 3×3×3 k-mesh, bands at 5 k-points): 65 s on 16 vCPUs (Intel Xeon).", "Together these used 24 vCPU-minutes."]}}